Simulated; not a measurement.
{"formula": "C8H13CdCl2N5O4", "space_group": "P-1", "property": "refractive index and optical absorption", "method": {"name": "r²SCAN+rVV10 by independent particles, moved to HSE06's gap, without excitons, local fields, phonons or spin–orbit coupling", "program": "dft", "known_error": "In our tests on 54 crystals with direct gaps over 1.2 eV, it missed the refractive index measured below the gap by 3% on average, while Abbe numbers were about a quarter too high, and absorption near the edge was often only half the measured."}, "notes": ["Local fields would lower the index and the absorption most for light polarised perpendicular to its layers. In our tests on four layered semiconductors, that index less the one within the layers was 0.2 to 0.6 too high, so a large birefringence may be half the real one, and a small one many times too small or of the wrong sign.", "The remaining notes are on the crystal's structure and ground state.", "The gap in r²SCAN+rVV10 is typically 20 to 30% too narrow, by our tests."], "values": {"refractive_index_at_long_wavelengths": 1.73, "electronic_permittivity": 3.01, "refractive_index_at_589_nm": 1.77, "refractive_index_at_589_nm_by_polarisation": {"at 30° from a": 1.6, "at 58° from c": 1.84, "at 38° from b": 1.87}, "birefringence_at_long_wavelengths": 0.233, "birefringence_at_589_nm": 0.266, "abbe_number": 27, "onset_of_direct_absorption_at_1_per_μm_eV": 4.47, "onset_above_band_gap_eV": 0.02, "onset_of_direct_absorption_at_10_per_μm_eV": 4.55, "direct_absorption_at_589_nm_per_μm": 0, "efficiency_of_an_ideal_solar_cell_0.5_μm_thick_by_direct_absorption_percent": 0.0}, "structure": {"cell": {"a": 7.259, "b": 7.752, "c": 12.328, "alpha": 85.18, "beta": 75.62, "gamma": 79.28}, "sites": [["Cd", "2i", 0.2238, 0.4909, 0.0576], ["C", "2i", 0.0335, 0.2093, 0.7803], ["C", "2i", 0.0781, 0.6003, 0.6139], ["C", "2i", 0.0795, 0.4342, 0.6707], ["C", "2i", 0.2013, 0.2907, 0.6156], ["C", "2i", 0.2748, 0.9697, 0.6735], ["C", "2i", 0.3164, 0.4438, 0.4617], ["C", "2i", 0.3818, 0.0933, 0.1494], ["C", "2i", 0.4223, 0.9597, 0.8266], ["O", "2i", 0.0215, 0.2554, 0.3536], ["O", "2i", 0.2163, 0.9242, 0.4087], ["O", "2i", 0.3087, 0.2703, 0.1816], ["O", "2i", 0.4489, 0.95, 0.7072], ["N", "2i", 0.024, 0.6204, 0.226], ["N", "2i", 0.1689, 0.1478, 0.687], ["N", "2i", 0.2031, 0.5934, 0.5087], ["N", "2i", 0.3218, 0.2873, 0.5143], ["N", "2i", 0.4287, 0.4596, 0.3578], ["H", "2i", 0.0154, 0.877, 0.1491], ["H", "2i", 0.1214, 0.0306, 0.4074], ["H", "2i", 0.1812, 0.8823, 0.7234], ["H", "2i", 0.2077, 0.7138, 0.4654], ["H", "2i", 0.1946, 0.2693, 0.2458], ["H", "2i", 0.2836, 0.0068, 0.1957], ["H", "2i", 0.3109, 0.9409, 0.585], ["H", "2i", 0.3397, 0.9633, 0.3774], ["H", "2i", 0.3271, 0.8681, 0.8693], ["H", "2i", 0.3589, 0.0932, 0.8532], ["H", "2i", 0.3927, 0.0845, 0.0601], ["H", "2i", 0.4029, 0.5684, 0.3087], ["H", "2i", 0.4716, 0.3467, 0.3156], ["Cl", "2i", 0.0318, 0.7177, 0.9451], ["Cl", "2i", 0.4901, 0.6517, 0.0994]], "relaxed_in": "r²SCAN+rVV10", "starting_structure": "a measured one from the Crystallography Open Database"}, "ground_state": {"method": "r²SCAN+rVV10", "program": "dft", "energy_above_hull_meV_per_atom": 163, "magnetic_order": "none"}, "notes_on_the_results": {"notes": ["Every transition is moved up by 0.80 eV, which makes the least direct gap 4.45 eV, as in HSE06. That is also its band gap.", "The transition across r²SCAN+rVV10's least direct gap, at Γ, is forbidden or nearly so: its Kane energy 2|p|²/m is under 0.01 eV. The first transition at that point whose mean Kane energy is 1 eV or more lies 0.18 eV higher. But absorption is strong just above that gap, so the transition across the least direct gap doesn't describe the edge.", "Some polarisation reaches 1 per μm at 4.46 eV, and at 4.61 eV all of them do, a spread of 0.16 eV. The first polarisation lies at 43° from b and the last at 20° from a, 83° apart.", "Up to 11 eV, the mean ε₂, smoothed by 0.1 eV, has peaks of 3.1 at 4.7 eV, 2.2 at 5.1 eV, 2.5 at 6.9 eV and 2.0 at 8.9 eV.", "The onsets share the error of HSE06's gap. In our tests on crystals other than halides to which it gave 4 to 6 eV, HSE06 missed 14 measured band gaps by 0.4 eV on average, nearly always too narrow, and 28 edges of absorption by as much, either way."]}, "run_times": {"this_property": ["HSE06 single point with band energies (66 atoms, 12 k-points, bands at 6 k-points): 44 s on 32 vCPUs (AMD EPYC).", "r²SCAN+rVV10 single point with independent-particle optics (66 atoms, 32 k-points, 16-point k-mesh for the optics, 288 bands, k·p interpolation between the k-points): 48 s on 16 vCPUs (AMD EPYC).", "r²SCAN+rVV10 single point with independent-particle optics (66 atoms, 32 k-points, 1 k-point for the optics, 100 empty bands): 48 s on 16 vCPUs (AMD EPYC).", "Together these used 49 vCPU-minutes."]}}